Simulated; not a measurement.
{"formula": "TlCu2TaS4", "space_group": "Ama2", "property": "large polarons", "method": {"name": "r²SCAN, by Fröhlich's model and Feynman's solution of it, from the band masses, the Born charges and the vibrations at Γ", "program": "dft", "known_error": "In our tests on six simple semiconductors and halides, the electrons' coupling lay within 20% of the value that follows from measurements in five (listed by Devreese, arXiv:cond-mat/0004497) and was half of it in CuCl (whose measured phonon we took from memory), and holes, edges of d or f bands and compounds of Pb, Bi or Po weren't tested."}, "notes": ["The values leave out spin–orbit coupling.", "The remaining notes are on the crystal's structure and ground state.", "r²SCAN puts Cu's and Ag's filled d levels too high, so such a compound's gap is typically 0.6 to 1.1 eV too narrow, and can close.", "With spin–orbit coupling a gap in r²SCAN is usually too narrow, so it needn't be nearer the real one than the gap without."], "structure": {"cell": {"a": 7.418, "b": 18.394, "c": 5.521}, "sites": [["Tl", "4b", 0.25, 0.1815, 0], ["Cu", "4a", 0, 0, 0.2265], ["Cu", "4b", 0.25, 0.394, 0.2084], ["Ta", "4b", 0.25, 0.3885, 0.7079], ["S", "4b", 0.25, 0.2909, 0.4539], ["S", "4b", 0.25, 0.493, 0.4715], ["S", "8c", 0, 0.106, 0.4525]], "relaxed_in": "r²SCAN", "starting_structure": "a measured one from the Crystallography Open Database"}, "values": {"electron_frohlich_coupling": null, "electron_polaron_binding_meV": null, "electron_polaron_mass_m_e": null, "hole_frohlich_coupling": null, "hole_polaron_binding_meV": null, "hole_polaron_mass_m_e": null, "mean_longitudinal_polar_phonon_meV": null}, "ground_state": {"method": "r²SCAN", "program": "dft", "energy_above_hull_meV_per_atom": 0, "magnetic_order": "none"}, "notes_on_the_results": {"notes": ["A vibration at Γ is too near zero to tell whether the crystal would distort. It lies at 19i cm⁻¹, and its kinetic energy is 60% Tl, 21% S and 12% Ta. The model can't be solved with that vibration. ε∞, which doesn't depend on the vibrations, is 6.01."]}, "run_times": {"this_property": ["r²SCAN DFPT Γ-point phonons, permittivity and Born charges with their ground state (16 atoms, 48 k-points, further k-points of its own for the field's response): 6.7 min on 4 vCPUs (Intel Xeon 6975P-C).", "r²SCAN DFPT Γ-point phonons with their ground state (16 atoms, 162 k-points): 8 s on one H100 GPU.", "r²SCAN single point with band energies, 2 runs (16 atoms, 24 k-points): 16 s (bands at 56 k-points) and 24 s (bands at 105 k-points) on 16 vCPUs (AMD EPYC).", "r²SCAN single point with band energies, 4 runs (16 atoms, 24 k-points): from 11 s (bands at 1 k-point) to 18 s (bands at 17 k-points) on 4 vCPUs (AMD EPYC), summing to 63 s.", "Together these used 42 vCPU-minutes and 8 s of an H100."]}}